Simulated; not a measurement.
{"formula": "Sn", "space_group": "I4_1/amd", "property": "electric field gradients and quadrupole couplings", "method": {"name": "r²SCAN", "program": "dft", "known_error": "In our tests on 74 crystals, 83 quadrupole couplings of various elements lay typically 10% from the measured ones, and within 25% four times in five, though small ones can be far off."}, "notes": ["The gradients are for atoms at rest. Vzz is the tensor's principal value of largest size.", "Spin–orbit coupling is left out, which can move the gradients at and beside Sn. In our tests it moved some heavy elements' by next to nothing, and Bi's in Bi₂Se₃ by over half.", "The remaining notes are on the crystal's structure and ground state.", "A real form can lie above another if it is made at high pressure or temperature. DFT can also misrank two forms, as r²SCAN puts rutile above anatase, and hcp Co above bcc.", "r²SCAN puts grey tin, the reference for Sn, about 0.1 eV per atom too far below white tin, the metal (against the real difference in Mehl et al., arXiv:2010.07168). So a metal's formation energy can be about 0.1 eV too high for each Sn atom, as our fit to measured intermetallics also finds, with a wide scatter. That changes its energy above the hull only where elemental Sn is a competing phase."], "caution": "Some of these results are doubtful; see the notes after them.", "values": {"sites": {"Sn": {"Vzz_1e21_V_per_m2": 4.06, "asymmetry": 0.0, "Vzz_axis": "along c (towards a neighbouring Sn)"}}}, "structure": {"origin_choice": 2, "cell": {"a": 5.881, "c": 3.19}, "sites": [["Sn", "4a", 0, 0.75, 0.125]], "relaxed_in": "r²SCAN", "starting_structure": "a measured one from the Crystallography Open Database"}, "ground_state": {"method": "r²SCAN", "program": "dft", "energy_above_hull_meV_per_atom": 126, "magnetic_order": "none"}, "notes_on_the_results": {"notes": ["At Sn, a coarser mesh of k-points changes the gradient by 6%.", "By Löwdin's projections, Sn's p orbital along the axis of Vzz holds 0.79 electrons, and the two across it 0.82 each on average. These counts move charge from anions to cations, so they compare only between sites with like neighbours, and to about 0.03 electron. So small an imbalance says little about the gradient.", "The remaining notes are on the crystal's structure and ground state.", "Another structure of this formula, a measured one (COD 9008568) in space group Fd-3m, lies 126 meV per atom below the crystal."]}, "run_times": {"this_property": ["r²SCAN single point with electric field gradients, 2 runs (2 atoms): 6 s (8,232 k-points) and 18 s (20,577 k-points) on 4 vCPUs (AMD EPYC).", "r²SCAN single point (2 atoms, 3,993 k-points): 9 s on 4 vCPUs (AMD EPYC).", "Together these used 2.2 vCPU-minutes."]}}